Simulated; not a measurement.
{"formula": "Pb2CoWO6", "space_group": "C2/m", "property": "lattice thermal conductivity", "of": {"temperature_K": 300}, "method": {"name": "harmonic phonons by finite displacements in r²SCAN+U", "program": "Our DFT code for the forces and phonopy 4.13 for the interpolation, with our own scripts for the force constants and sums", "known_error": "In our tests of r²SCAN, 11 of 136 crystals with a measured structure had an imaginary mode, and in 7 crystals whose lowest mode was at 20i to 73i cm⁻¹, VASP's lay within 9 cm⁻¹ of it."}, "notes": ["Wavevectors q are in the reciprocal axes of the conventional cell.", "The vibrations are calculated without spin–orbit coupling, which can shift them with such heavy atoms.", "The remaining notes are on the crystal's structure and ground state.", "In our tests on oxides, the gap in r²SCAN with a U missed measured ones by 0.5 eV on average, and was about as often too wide as too narrow.", "r²SCAN+U can choose the wrong magnetic order, or give one to a crystal that really has none."], "caution": "Some of these results are doubtful; see the notes after them.", "structure": {"cell": {"a": 9.746, "b": 5.647, "c": 5.71, "beta": 125.49}, "sites": [["Pb", "4i", 0.25, 0, 0.7391], ["Co", "2a", 0, 0, 0], ["W", "2d", 0, 0.5, 0.5], ["O", "4i", 0.2623, 0, 0.2042], ["O", "8j", 0.034, 0.2596, 0.2976]], "relaxed_in": "r²SCAN+U (U = 2.3 eV on Co and 3 eV on W)", "starting_structure": "a calculated one from the Materials Project"}, "values": {"conductivity_W_per_m_K": null}, "ground_state": {"method": "r²SCAN+U", "program": "our DFT code", "energy_above_hull_meV_per_atom": 19, "magnetic_order": "antiferromagnetic"}, "notes_on_the_results": {"notes": ["No conductivity was calculated, since the Boltzmann equation needs every phonon to be real.", "There are imaginary modes at 3 of the 6 wavevectors that were calculated. The lowest calculated mode is 38i cm⁻¹ at the zone-boundary point q = (1, 0, 0). It has 88% of its kinetic energy on Pb, and moves the atoms mostly along b. Pb moves furthest. So the crystal would distort at 0 K, unless zero-point motion prevents it. Heat can make such a structure stable, which harmonic phonons can't show."]}, "run_times": {"this_property": ["Our DFT code, r²SCAN+U single point, 85 runs (spin-polarised): from 21 s (20 atoms, 108 k-points) to 2.8 min (40 atoms, 54 k-points) on 16 vCPUs (AMD EPYC), summing to 2.2 h.", "Our DFT code, PBEsol+U single point, 4 runs (20 atoms, spin-polarised): from 10 s (24 k-points, light settings) to 32 s (32 k-points) on 4 vCPUs (AMD EPYC), summing to 71 s.", "Our DFT code, PBEsol+U single point (20 atoms, 192 k-points, spin-polarised): 19 s on 16 vCPUs (AMD EPYC).", "Our DFT code, PBEsol+U search for the lowest filling of the orbitals, 2 runs (20 atoms, 15 k-points, spin-polarised, light settings): 7 s to 2.5 min each on 4 vCPUs (AMD EPYC).", "Our DFT code, PBEsol+U relaxation (20 atoms, 32 k-points, spin-polarised, 6 steps): 20 s on 16 vCPUs (Intel Xeon).", "Our DFT code, PBEsol+U single point with band energies, 2 runs (20 atoms, 192 k-points, spin-polarised): 21 s (bands at 27 k-points) and 31 s (bands at 88 k-points) on 16 vCPUs (AMD EPYC).", "Our DFT code, PBEsol+U DFPT permittivity and Born charges with their ground state (20 atoms, 64 k-points, further k-points of its own for the field's response, spin-polarised): 2.4 min on 16 vCPUs (AMD EPYC).", "phonopy, phonon spectrum and thermal properties from given force constants (10 atoms): 6 s on 4 vCPUs (AMD EPYC).", "phonopy, phonon density of states from given force constants (10 atoms): 4 s on 4 vCPUs (AMD EPYC).", "Together these used 37 vCPU-hours."]}}